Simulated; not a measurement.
{"formula": "SrPdAgGa2", "space_group": "I-4m2", "property": "optical response and colour of a metal", "method": {"name": "r²SCAN", "program": "dft", "known_error": "In our tests on 21 metals, its reflectance near 633 nm missed the measured one by 4 percentage points in the median, but by 19 to 28 in copper, TiN and AuAl₂, and in an earlier test by 38 in VN."}, "notes": ["The spectrum is that of independent particles, without local fields or spin–orbit coupling. The free electrons' damping isn't calculated, but taken as 0.1 eV. The transitions between bands are smeared by 0.1 eV, and their lifetimes, which would smooth peaks and dips, are left out.", "A reflectance is a flat surface's at normal incidence, and the colour is that of its mirror reflection in daylight. They and ε are means over polarisations. The film is free-standing and has that mean ε, and the sunlight is AM1.5G. The sphere is far smaller than the wavelength, and a value for a range is a mean over photon energy.", "r²SCAN puts the filled d bands of Ag too high, so any transitions from them begin too low, in a true metal by some tenths of an eV.", "The lowest plasmon is taken as the first energy at which ε₁ rises through zero with an ε₂ under 2, or under 5 if that zero is sharp. The strongest peak of energy loss can lie far higher. Over 8 eV ε₁ often grazes zero, so the plasmon can be many eV wide, and another zero could have counted. Its energy hasn't been tested against measurement."], "values": {"unscreened_plasma_energy_of_free_electrons_eV": 5.46, "polarisation_of_plasmon_and_onset": "none, as they are those of the mean ε", "lowest_plasmon_eV": 11.41, "interband_onset_eV": null, "reflectance_percent": {"450 nm": 59, "550 nm": 67, "633 nm": 67, "650 nm": 67}, "permittivity_at_633_nm": {"ε1": -9.4, "ε2": 12}, "interband_ε2": {"0.5 eV": 61, "0.75 eV": 34, "1 eV": 28, "1.25 eV": 24, "1.5 eV": 18, "2 eV": 11, "3 eV": 4.5, "5 eV": 5.1}, "plasmonic_quality_−ε1/ε2_at_633_nm": 0.78, "colour_CIELAB": {"L*": 85, "a*": -4, "b*": 7, "C*": 8}, "sunlight_absorbed_by_an_opaque_piece_percent": 30, "daylight_through_a_10_nm_film_percent": 36, "width_of_hyperbolic_range_eV": 0.0, "absorption_of_a_small_sphere_in_water_um2_per_um3": {"400 to 700 nm": 36, "700 to 1350 nm": 4.5}, "mean_interband_ε2_from_800_to_2500_nm": 30}, "structure": {"cell": {"a": 4.569, "c": 10.035}, "sites": [["Sr", "2a", 0, 0, 0], ["Pd", "2c", 0, 0.5, 0.25], ["Ag", "2d", 0, 0.5, 0.75], ["Ga", "4e", 0, 0, 0.3696]], "relaxed_in": "r²SCAN", "starting_structure": "a calculated one from the Alexandria database"}, "ground_state": {"method": "r²SCAN", "program": "dft", "energy_above_hull_meV_per_atom": 52, "magnetic_order": "none"}, "notes_on_the_results": {"notes": ["The free electrons' plasma energy is 5.46 eV (5.4 across c and 5.5 along c). The mean ε₁ first rises through zero at 3.78 eV, but with an ε₂ of 4.5 that is too damped to count as a plasmon. With such a loss a zero counts only if its width is under a fifth of its energy, and this one's width is 2.03 eV. The lowest zero that is sharp, or has little loss, is the plasmon at 11.41 eV.", "Up to 8 eV, the mean ε₂ of the transitions between bands has a local peak of 5.9 at 4.2 eV. It is already over 1 at 0.3 eV, the lowest energy that is looked at, so no onset is given. A clear window, in which it stays under 1 just above the plasmon, is looked for only where the plasmon lies under 5 eV.", "At 633 nm, by axis, ε is −7.9 + 14i across c and −12 + 7.4i along c. Depending on the polarisation, it reflects 62% across c and 77% along c, a contrast of 15 points.", "Between 0.5 and 5 eV, a small sphere of it in water absorbs with its most prominent peak at 2.91 eV, where its cross-section for each volume is 74 μm² per μm³ and ε is −3.1 + 2.6i for the polarisation that absorbs most. The sphere's plasmon needs ε₁ near −3.5 and a small ε₂.", "From 3.77 eV to 4.29 eV, ε₁ is negative for one polarisation and positive for another, and that is the widest of several such stretches. But to count as hyperbolic it has to be larger in size than ε₂ in both, and no such range is 0.05 eV wide. Within that stretch it comes nearest at 4.00 eV, where ε is 1.7 + 5.1i across c and −0.64 + 4.9i along c."]}, "run_times": {"this_property": ["r²SCAN single point with independent-particle optics (5 atoms, 600 k-points, 79 bands, k·p interpolation between the k-points): 89 s on 4 vCPUs (Intel Xeon)."]}}